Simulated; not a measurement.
{"formula": "Si0.875Cr0.125Se2", "space_group": "P2_1/c", "property": "random alloy", "of": {"alloy": "Si1-xCrxSe2", "x": 0.125}, "method": {"name": "r²SCAN+rVV10 on a special quasirandom cell of 48 atoms, at 0 K and without the entropy of mixing; the gap is HSE06's without spin–orbit coupling, from that cell's highest filled level to its lowest empty one", "program": "The DFT code, and icet 4.0 for the arrangement", "known_error": "In our tests on 44 magnetic insulators of 3d metals, HSE06 missed the measured gap, mostly an edge of absorption, by 0.7 eV on average, and was usually too wide."}, "notes": ["The gap is that of one small arrangement, whose outermost levels may lie on a few atoms, so it can differ in a larger cell.", "In our tests two codes' mixing energies differed by up to 1.3 meV per atom, which here would be 0.04 eV in the interaction parameter.", "Without a U, r²SCAN's gap in a compound with moments on an open d shell can be several times too narrow, or missing.", "HSE06 can hold up the moments of an open d shell, and open a false gap in a compound that is really a metal, or make a real gap far too wide.", "r²SCAN+rVV10 can choose the wrong magnetic order for an end member, or give one to a crystal that really has none.", "The cell holds only 2 Cr atoms, so it is a rough stand-in for a random alloy.", "The distances are means over each shared site's 4 nearest atoms.", "Cr could take 2 kinds of site, and which it prefers wasn't sought."], "caution": "Some of these results are doubtful; see the notes after them.", "structure": {"cell": {"a": 6.344, "b": 16.786, "c": 6.219, "beta": 101.58}, "sites": [[{"Si": 0.875, "Cr": 0.125}, "4e", 0.1253, 0.0643, 0.1237], [{"Si": 0.875, "Cr": 0.125}, "4e", 0.3708, 0.1952, 0.3625], ["Se", "4e", 0.0084, 0.0498, 0.7529], ["Se", "4e", -0.0071, 0.682, 0.2554], ["Se", "4e", 0.5011, 0.191, 0.7342], ["Se", "4e", 0.4889, 0.0765, 0.2468]], "relaxed_in": "r²SCAN+rVV10", "starting_structure": "one between the relaxed SiSe2 and CrSe2, both begun in the structure of SiSe2, which is a calculated one from the Materials Cloud three-dimensional crystals database, as copied in the data set Massive Atomic Diversity"}, "values": {"band_gap_eV": 1.36, "mixing_energy_meV_per_atom": 7.9, "interaction_parameter_eV_per_shared_site": 0.217, "formation_energy_eV_per_atom": -0.47, "net_spin_moment_μB_per_atom": 0.08, "mean_sizes_of_spin_moments_in_atomic_spheres_μB": {"Cr": 2.1}, "density_g_per_cm3": 3.87, "volume_Å3_per_atom": 27.03, "volume_above_vegards_law_percent": 0.1, "mean_nearest_neighbour_distances_Å": {"Si–Se": 2.29, "Cr–Se": 2.33}}, "ground_state": {"method": "r²SCAN+rVV10", "program": "dft", "energy_above_hull_meV_per_atom": 58}, "notes_on_the_results": {"notes": ["Those differ slightly, which adds to the error of any difference between the runs, and can by itself fail a check.", "CrSe2 keeps this space group, but differs much from SiSe2 in its atoms' places or its cell's shape, and the mixing energy and Vegard's law are taken from that form.", "Among measured and predicted phases the hull is of another form of SiSe2 (P2_1/c), Cr2Se3 (R-3) and Se, and lies 50 meV per atom below those end members.", "The cell's spins were started in the ferromagnetic order that was found for CrSe2. No other start was tried, so a lower state may exist, and a real alloy's spins may be disordered. The mixing energy is taken from each end member's own lowest state, which for SiSe2 has no moments.", "The structure is the supercell's average, in SiSe2's symmetry, and the atoms lie up to 0.06 Å from its sites. A learned potential took the relaxation's first steps, and DFT finished it.", "The formation energy is relative to antiferromagnetic bcc Cr, diamond Si and trigonal Se.", "The SiSe₂ on the hull lies 15 meV per atom below a measured form, which is in space group Ibam (COD 2107125)."]}, "run_times": {"this_property": ["The learned potential PET-MAD, first guess at the structure, which DFT may not use (24 atoms): 15 s on 4 vCPUs (AMD EPYC).", "r²SCAN+rVV10 single point (24 atoms, 16 k-points, spin-polarised): 15 s on 16 vCPUs (AMD EPYC).", "r²SCAN+rVV10 relaxation (24 atoms, 16 k-points, 9 steps): 30 s on 16 vCPUs (Intel Xeon).", "r²SCAN+rVV10 relaxation (24 atoms, 64 k-points, 2 steps): 4 s on one H100 GPU.", "r²SCAN+rVV10 single point with band energies (24 atoms, 16 k-points, bands at 63 k-points): 3 s on one H100 GPU.", "r²SCAN+rVV10 single point with band energies (24 atoms, 16 k-points, bands at 12 k-points): 43 s on 4 vCPUs (Intel Xeon).", "r²SCAN+rVV10 single point with band energies (24 atoms, 16 k-points, bands at 30 k-points): 47 s on 16 vCPUs (Intel Xeon).", "The learned potential PET-OMat, first guess at the structure, which DFT may not use (24 atoms): 16 s on 4 vCPUs (AMD EPYC).", "r²SCAN+rVV10 single point, 93 runs: from 9 s (24 atoms, 60 k-points, light settings) to 3.9 min (48 atoms, 90 k-points, spin-polarised) on 16 vCPUs, summing to 88 min.", "r²SCAN+rVV10 relaxation, 27 runs: from 28 s (24 atoms, 24 k-points, spin-polarised, 4 steps) to 11 min (24 atoms, 64 k-points, spin-polarised, 18 steps) on 16 vCPUs, summing to 74 min.", "r²SCAN+rVV10 single point, 6 runs (spin-polarised, light settings): from 5.8 min (24 atoms, 60 k-points) to 15 min (48 atoms, 36 k-points) on 16 vCPUs, summing to 56 min.", "r²SCAN+rVV10 single point, 6 runs (spin-polarised, light settings): from 7.5 min (48 atoms, 36 k-points) to 17 min (24 atoms, 60 k-points) on 32 vCPUs, summing to 77 min.", "r²SCAN+rVV10 single point, with its SCF unconverged, 2 runs (24 atoms, 60 k-points, spin-polarised, light settings): 7.3 to 13 min each on 16 vCPUs (AMD EPYC).", "r²SCAN+rVV10 single point with band energies, 4 runs (spin-polarised): from 2.4 min (24 atoms, 168 k-points, bands at 148 k-points) to 8.9 min (48 atoms, 90 k-points, bands at 105 k-points) on 16 vCPUs, summing to 22 min.", "The learned potential PET-OMat, relaxations of the shaken end members, with the choice of their supercell (48 atoms): 1.8 min on 4 vCPUs (AMD EPYC).", "icet and the learned potential PET-OMat, search for a special quasirandom structure, and its relaxation to start DFT from (48 atoms): 2.2 min on 4 vCPUs (AMD EPYC).", "r²SCAN+rVV10 relaxation, unconverged (48 atoms, 32 k-points, spin-polarised, 6 steps): 16 min on 16 vCPUs (Intel Xeon).", "HSE06 single point with band energies (48 atoms, 4 k-points, bands at 3 k-points, spin-polarised): 7.4 min on 32 vCPUs (Intel Xeon).", "Together these used 119 vCPU-hours and 7 s of an H100.", "Its runs, timed or not, include those on its pure end members."]}}